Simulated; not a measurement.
{"formula": "C12H19BO4", "space_group": "P-1", "property": "electric field gradients and quadrupole couplings", "method": {"name": "r²SCAN+rVV10", "program": "dft", "known_error": "In our tests on 74 crystals, 83 quadrupole couplings of various elements lay typically 10% from the measured ones, and within 25% four times in five, though small ones can be far off."}, "notes": ["The gradients are for atoms at rest. Vzz is the tensor's principal value of largest size. A coupling is the size of eQVzz/h, for the isotope's tabulated quadrupole moment Q (Stone, IAEA, INDC(NDS)-0833, 2021). A site's number counts its element's sites in the structure's order.", "Our tests had no ²H. Where water or a CH₃, NH₃ or NH₄ group turns, a measured coupling is an average, and can be far smaller.", "The remaining notes are on the crystal's structure and ground state.", "In a crystal of molecules, the gap in r²SCAN+rVV10 was typically 35 to 45% narrower than by G₀W₀ in our tests."], "caution": "Some of these results are doubtful; see the notes after them.", "values": {"sites": {"C1": {"Vzz_1e21_V_per_m2": 4.49, "asymmetry": 0.05}, "C2": {"Vzz_1e21_V_per_m2": -0.52, "asymmetry": 0.74}, "C3": {"Vzz_1e21_V_per_m2": -3.73, "asymmetry": 0.05}, "C4": {"Vzz_1e21_V_per_m2": 0.64, "asymmetry": 0.11}, "C5": {"Vzz_1e21_V_per_m2": 1.77, "asymmetry": 0.44}, "C6": {"Vzz_1e21_V_per_m2": 0.96, "asymmetry": 0.25}, "C7": {"Vzz_1e21_V_per_m2": 3.46, "asymmetry": 0.08}, "C8": {"Vzz_1e21_V_per_m2": -3.79, "asymmetry": 0.09}, "C9": {"Vzz_1e21_V_per_m2": 1.9, "asymmetry": 0.95}, "C10": {"Vzz_1e21_V_per_m2": 4.79, "asymmetry": 0.06}, "C11": {"Vzz_1e21_V_per_m2": 0.63, "asymmetry": 0.32}, "C12": {"Vzz_1e21_V_per_m2": -0.7, "asymmetry": 0.73}, "H1": {"Vzz_1e21_V_per_m2": 2.77, "asymmetry": 0.03, "isotope": "2H", "quadrupole_coupling_size_MHz": 0.191, "highest_NQR_line_MHz": 0.145}, "H2": {"Vzz_1e21_V_per_m2": 2.73, "asymmetry": 0.02, "isotope": "2H", "quadrupole_coupling_size_MHz": 0.189, "highest_NQR_line_MHz": 0.143}, "H3": {"Vzz_1e21_V_per_m2": 2.61, "asymmetry": 0.07, "isotope": "2H", "quadrupole_coupling_size_MHz": 0.18, "highest_NQR_line_MHz": 0.138}, "H4": {"Vzz_1e21_V_per_m2": 2.81, "asymmetry": 0.08, "isotope": "2H", "quadrupole_coupling_size_MHz": 0.194, "highest_NQR_line_MHz": 0.15}, "H5": {"Vzz_1e21_V_per_m2": 2.59, "asymmetry": 0.07, "isotope": "2H", "quadrupole_coupling_size_MHz": 0.179, "highest_NQR_line_MHz": 0.137}, "H6": {"Vzz_1e21_V_per_m2": 2.95, "asymmetry": 0.12, "isotope": "2H", "quadrupole_coupling_size_MHz": 0.204, "highest_NQR_line_MHz": 0.159}, "H7": {"Vzz_1e21_V_per_m2": 2.59, "asymmetry": 0.07, "isotope": "2H", "quadrupole_coupling_size_MHz": 0.179, "highest_NQR_line_MHz": 0.138}, "H8": {"Vzz_1e21_V_per_m2": 2.79, "asymmetry": 0.03, "isotope": "2H", "quadrupole_coupling_size_MHz": 0.193, "highest_NQR_line_MHz": 0.146}, "H9": {"Vzz_1e21_V_per_m2": 2.84, "asymmetry": 0.03, "isotope": "2H", "quadrupole_coupling_size_MHz": 0.196, "highest_NQR_line_MHz": 0.149}, "H10": {"Vzz_1e21_V_per_m2": 2.73, "asymmetry": 0.02, "isotope": "2H", "quadrupole_coupling_size_MHz": 0.189, "highest_NQR_line_MHz": 0.142}, "H11": {"Vzz_1e21_V_per_m2": 2.85, "asymmetry": 0.04, "isotope": "2H", "quadrupole_coupling_size_MHz": 0.197, "highest_NQR_line_MHz": 0.15}, "H12": {"Vzz_1e21_V_per_m2": 2.83, "asymmetry": 0.02, "isotope": "2H", "quadrupole_coupling_size_MHz": 0.195, "highest_NQR_line_MHz": 0.148}, "H13": {"Vzz_1e21_V_per_m2": 2.71, "asymmetry": 0.02, "isotope": "2H", "quadrupole_coupling_size_MHz": 0.187, "highest_NQR_line_MHz": 0.141}, "H14": {"Vzz_1e21_V_per_m2": 2.67, "asymmetry": 0.08, "isotope": "2H", "quadrupole_coupling_size_MHz": 0.185, "highest_NQR_line_MHz": 0.142}, "H15": {"Vzz_1e21_V_per_m2": 2.85, "asymmetry": 0.02, "isotope": "2H", "quadrupole_coupling_size_MHz": 0.197, "highest_NQR_line_MHz": 0.149}, "H16": {"Vzz_1e21_V_per_m2": 3.44, "asymmetry": 0.07, "isotope": "2H", "quadrupole_coupling_size_MHz": 0.238, "highest_NQR_line_MHz": 0.182}, "H17": {"Vzz_1e21_V_per_m2": 2.78, "asymmetry": 0.02, "isotope": "2H", "quadrupole_coupling_size_MHz": 0.192, "highest_NQR_line_MHz": 0.145}, "H18": {"Vzz_1e21_V_per_m2": 3.75, "asymmetry": 0.09, "isotope": "2H", "quadrupole_coupling_size_MHz": 0.259, "highest_NQR_line_MHz": 0.2}, "H19": {"Vzz_1e21_V_per_m2": 2.71, "asymmetry": 0.02, "isotope": "2H", "quadrupole_coupling_size_MHz": 0.187, "highest_NQR_line_MHz": 0.142}, "B": {"Vzz_1e21_V_per_m2": 2.9, "asymmetry": 0.45, "Vzz_axis": "at 90° to its shortest bond (to O)", "isotope": "11B", "quadrupole_coupling_size_MHz": 2.84, "highest_NQR_line_MHz": 1.47}, "O1": {"Vzz_1e21_V_per_m2": 16.9, "asymmetry": 0.65, "isotope": "17O", "quadrupole_coupling_size_MHz": 10.5, "highest_NQR_line_MHz": 2.93}, "O2": {"Vzz_1e21_V_per_m2": 16.6, "asymmetry": 0.75, "isotope": "17O", "quadrupole_coupling_size_MHz": 10.3, "highest_NQR_line_MHz": 2.83}, "O3": {"Vzz_1e21_V_per_m2": 10.3, "asymmetry": 0.08, "isotope": "17O", "quadrupole_coupling_size_MHz": 6.4, "highest_NQR_line_MHz": 1.92}, "O4": {"Vzz_1e21_V_per_m2": 10.2, "asymmetry": 0.45, "isotope": "17O", "quadrupole_coupling_size_MHz": 6.3, "highest_NQR_line_MHz": 1.82}}}, "structure": {"cell": {"a": 7.768, "b": 8.607, "c": 9.205, "alpha": 101.93, "beta": 91.5, "gamma": 92.46}, "sites": [["C", "2i", 0.0083, 0.2048, 0.2125], ["C", "2i", 0.1, 0.7031, 0.8757], ["C", "2i", 0.1171, 0.2397, 0.4642], ["C", "2i", 0.1395, 0.7959, 0.0333], ["C", "2i", 0.1311, 0.3388, 0.6055], ["C", "2i", 0.1846, 0.0892, 0.438], ["C", "2i", 0.2115, 0.2851, 0.7199], ["C", "2i", 0.263, 0.0382, 0.557], ["C", "2i", 0.2797, 0.1343, 0.7008], ["C", "2i", 0.3082, 0.7829, 0.3991], ["C", "2i", 0.3768, 0.5096, 0.2671], ["C", "2i", 0.3821, 0.6279, 0.4154], ["H", "2i", 0.0212, 0.8215, 0.0935], ["H", "2i", 0.0314, 0.5898, 0.8782], ["H", "2i", 0.0573, 0.9091, 0.7821], ["H", "2i", 0.0768, 0.4546, 0.6214], ["H", "2i", 0.1339, 0.1819, 0.1627], ["H", "2i", 0.1729, 0.0127, 0.329], ["H", "2i", 0.1713, 0.7665, 0.3656], ["H", "2i", 0.2105, 0.9084, 0.0336], ["H", "2i", 0.2189, 0.7274, 0.094], ["H", "2i", 0.22, 0.6747, 0.8184], ["H", "2i", 0.2232, 0.3616, 0.8297], ["H", "2i", 0.245, 0.4851, 0.2212], ["H", "2i", 0.3086, 0.5791, 0.497], ["H", "2i", 0.3775, 0.8348, 0.3172], ["H", "2i", 0.4267, 0.3964, 0.28], ["H", "2i", 0.4421, 0.1428, 0.046], ["H", "2i", 0.4544, 0.5539, 0.1855], ["H", "2i", 0.4373, 0.8827, 0.7154], ["H", "2i", 0.4846, 0.3486, 0.5413], ["B", "2i", 0.3732, 0.0839, 0.834], ["O", "2i", 0.0327, 0.2994, 0.3596], ["O", "2i", 0.327, 0.8907, 0.5408], ["O", "2i", 0.3787, 0.1835, 0.9695], ["O", "2i", 0.4533, 0.9409, 0.8177]], "relaxed_in": "r²SCAN+rVV10", "starting_structure": "a measured one from the Crystallography Open Database"}, "ground_state": {"method": "r²SCAN+rVV10", "program": "dft", "energy_above_hull_meV_per_atom": 144, "magnetic_order": "none"}, "notes_on_the_results": {"notes": ["By Löwdin's projections, B's p orbital along the axis of Vzz holds 0.52 electrons, and the two across it 0.65 each on average. These counts move charge from anions to cations, so they compare only between sites with like neighbours, and to about 0.03 electron. In our tests an imbalance of under 0.2 electron followed the gradient poorly.", "Where the asymmetry is near 1, Vzz's sign and axis say little.", "The remaining notes are on the crystal's structure and ground state.", "Its volume ends 6% smaller than in the measured structure from which it began. The calculation leaves out thermal and zero-point expansion."]}, "run_times": {"this_property": ["r²SCAN+rVV10 single point with electric field gradients (72 atoms, 75 k-points): 38 s on 16 vCPUs (Intel Xeon).", "r²SCAN+rVV10 single point (72 atoms, 75 k-points): 60 s on 16 vCPUs (Intel Xeon).", "Together these used 26 vCPU-minutes."]}}